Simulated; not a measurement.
{"conductor": "W (bcc)", "boundary": "Σ75 (7-51)[11-2] symmetric tilt boundary", "disorientation_deg": 23.1, "series": ["The resistance of grain boundaries in W (bcc): symmetric tilt about [11-2]", "The resistance of the Σ75 (7-51)[11-2] symmetric tilt boundary in cubic conductors"], "method": "Landauer transmission at zero bias between two semi-infinite perfect crystals, from plane-wave PAW DFT in our DFT code, in r²SCAN, PBEsol, LAK (the meta-GGA of Lebeda, Aschebrock and Kümmel) and PBEsol+SOC (with spin–orbit coupling), all on one structure. The junction's potential comes from a slab of 266 atoms, with about 15 Å or more of each crystal, k-points that span 38 Å or more, a Gaussian smearing of 0.1 eV and no search for lower electronic states. Each crystal's potential comes from a bulk run of its own. The plane waves fade out smoothly around 330 eV in r²SCAN, 330 eV in PBEsol, 570 eV in LAK and 330 eV in PBEsol+SOC. The conductance per area, G, is averaged over the electrons' energies at 300 K, with the atoms at rest, and is summed over 454 inequivalent k-points in r²SCAN, which the program refined. With G₁ and G₂ the perfect crystals' ballistic conductances, the specific resistance is 1/G − (1/G₁ + 1/G₂)/2, a formula that takes the arriving electrons' directions to be randomised. 1 fΩ m² is 10⁻¹⁵ Ω m². In r²SCAN, PBEsol, LAK and PBEsol+SOC we left out the program's second self-consistent run, at 300 K and on refined k-points.", "structure_found_by": "The clean boundary is flat, ordered and at 0 K. 1,679 trials on interatomic potentials, ranked by the learned potential PET-MAD, proposed its forms. r²SCAN relaxed the best in a periodic bicrystal, whose boundaries are about 13 Å apart, and this is the lowest that ended soundly, or the simplest that ties with it. It was then set between two perfect crystals at r²SCAN's lattice, which were held at the offset of that bicrystal's grains, and r²SCAN relaxed the 19 Å between them again, in a slab with about 7 Å or more of each.", "tests": "On 15 ordered grain boundaries in 11 conductors, 25 Å of each crystal in the slab changed the resistance by at most 0.5%. Relaxing a region about 10 Å thicker around each of those boundaries changed its resistance by at most 2%. As a second code, SIESTA with TBtrans repeated 200 of our smaller ordered boundaries in PBEsol, on the same structures and by the same formula. Of those, 95 had a guest, and 183 were drawn at random. It gave no result on 2 more. Our DFT code's whole resistance differed from SIESTA's by a median 1.3%, and by at most 20%.", "lab_check": "This method missed its lab check. As a share of what measured polycrystals show for each boundary crossed, which is itself uncertain by up to twofold, the median resistance of clean coincidence boundaries was about 90% in Al, 20% in Cu and 20% in Ni. Against less certain measurements it was about 50% in Au and 80% in Mo. Aluminium's coherent twin resisted 9 times as much as in its one measurement, in each of two programs. Earlier studies by this method missed too, as real boundaries in bulk metals resisted more than the calculated ones.", "results": {"r²SCAN": {"specific_resistance_fOhm_m2": 1.21, "conductance_per_fOhm_m2": 0.4129, "perfect_crystal's_ballistic_conductance_per_fOhm_m2": 0.824, "percent_of_channels_reflected": 49.9, "program's_estimate_of_the_k_sum's_error_in_the_conductance_percent": 0.9}, "PBEsol": {"specific_resistance_fOhm_m2": 1.09, "conductance_per_fOhm_m2": 0.4555, "perfect_crystal's_ballistic_conductance_per_fOhm_m2": 0.909, "percent_of_channels_reflected": 49.9, "program's_estimate_of_the_k_sum's_error_in_the_conductance_percent": 0.9}, "LAK": {"specific_resistance_fOhm_m2": 1.47, "conductance_per_fOhm_m2": 0.3495, "perfect_crystal's_ballistic_conductance_per_fOhm_m2": 0.719, "percent_of_channels_reflected": 51.4, "program's_estimate_of_the_k_sum's_error_in_the_conductance_percent": 0.9}, "PBEsol+SOC": {"specific_resistance_fOhm_m2": 1.31, "conductance_per_fOhm_m2": 0.383, "perfect_crystal's_ballistic_conductance_per_fOhm_m2": 0.77, "percent_of_channels_reflected": 50.3, "program's_estimate_of_the_k_sum's_error_in_the_conductance_percent": 0.9}}, "range_across_methods_as_percent_of_their_mean": 29.6, "resistivity_that_one_such_boundary_across_a_line_every_10_nm_would_add_uOhm_cm": {"r²SCAN": 12.1, "PBEsol": 10.9, "LAK": 14.7, "PBEsol+SOC": 13.1}, "copper_calculated_likewise": {"boundary": "Σ5 (210)[001] symmetric tilt boundary", "specific_resistance_fOhm_m2": {"r²SCAN": 0.142, "PBEsol": 0.14, "LAK": 0.146}, "this_boundary's_over_that": {"r²SCAN": 8.5, "PBEsol": 7.8, "LAK": 10}}, "the_boundary": {"about": "In r²SCAN, for the clean boundary in the periodic bicrystal. A bond joins atoms within 3.83 Å. An atom is disturbed if its neighbours lie, as a root mean square, over a tenth of the shortest bond from their places in either grain.", "lattice_constants_A": [3.169, 3.169, 3.169], "energy_J_m2": 2.74, "excess_volume_A3_per_A2": 0.26, "repeat's_area_A2": 87.0, "the_boundary's_plane_is": "no mirror or glide plane", "disturbed_atoms_per_nm2": 32.2, "net_bonds_missing_per_nm2": 5.7, "shortest_distances_A": {"bicrystal": {"W–W": 2.43}, "bulk": {"W–W": 2.74}}}, "its_electrons": {"method": "r²SCAN", "percent_reflected_at_0.15_eV_below_the_Fermi_level_at_it_and_0.15_eV_above": [47, 50, 54], "least_and_most_Bader_charge_e": {"between_the_crystals": {"W": [-0.2, 0.11]}, "in_the_lower_crystal": {"W": 0.01}}}, "structure": {"repeat_in_the_plane_A": [[7.7624, 0.0, 0.0], [3.8812, 11.2041, 0.0]], "lower_crystal": {"fills_the_heights_below_A": 3.419, "vectors_A": [[-7.7624, 0.0, 0.0], [-3.8812, -11.2041, 0.0], [2.5875, 0.8963, 0.183]], "atoms_A": [["W", 6.767, 9.14, 6.438]]}, "atoms_between_A": [["W", 8.055, 6.004, 3.512], ["W", 2.881, 6.898, 3.695], ["W", 5.472, 7.793, 3.879], ["W", 8.06, 8.686, 4.063], ["W", 10.646, 9.577, 4.239], ["W", 5.473, 10.474, 4.423], ["W", 4.181, 0.167, 4.601], ["W", 6.772, 1.067, 4.78], ["W", 1.595, 1.967, 4.963], ["W", 4.186, 2.863, 5.15], ["W", 6.778, 3.763, 5.339], ["W", 9.361, 4.664, 5.526], ["W", 4.187, 5.557, 5.708], ["W", 6.769, 6.45, 5.907], ["W", 9.349, 7.339, 6.086], ["W", 4.174, 8.225, 6.267], ["W", 6.759, 9.12, 6.447], ["W", 9.35, 10.017, 6.621], ["W", 4.177, 10.919, 6.783], ["W", 2.878, 0.615, 6.964], ["W", 5.474, 1.517, 7.139], ["W", 8.067, 2.424, 7.335], ["W", 2.891, 3.322, 7.505], ["W", 5.502, 4.217, 7.702], ["W", 8.065, 5.124, 7.943], ["W", 2.877, 6.021, 8.114], ["W", 5.465, 6.895, 8.322], ["W", 8.034, 7.784, 8.505], ["W", 10.617, 8.677, 8.653], ["W", 5.442, 9.56, 8.805], ["W", 8.025, 10.463, 8.964], ["W", 6.753, 0.188, 9.123], ["W", 1.572, 1.082, 9.319], ["W", 4.18, 1.974, 9.472], ["W", 6.833, 2.877, 9.719], ["W", 1.666, 3.747, 9.884], ["W", 4.279, 4.613, 10.0], ["W", 6.786, 5.584, 10.405], ["W", 9.326, 6.485, 10.556], ["W", 4.112, 7.373, 10.792], ["W", 6.647, 8.249, 10.959], ["W", 9.224, 9.16, 11.03], ["W", 4.058, 10.082, 11.106], ["W", 6.629, 10.992, 11.24], ["W", 5.39, 0.717, 11.364], ["W", 8.217, 1.513, 11.865], ["W", 3.071, 2.323, 12.01], ["W", 5.726, 3.28, 12.104], ["W", 8.352, 4.15, 12.201], ["W", 3.246, 5.007, 12.218], ["W", 7.781, 10.033, 13.249], ["W", 10.434, 10.902, 13.252], ["W", 5.148, 9.192, 13.284], ["W", 10.288, 8.198, 13.362], ["W", 7.648, 7.361, 13.434], ["W", 5.039, 6.577, 13.629], ["W", 2.155, 5.71, 14.267], ["W", 7.288, 4.816, 14.356], ["W", 4.703, 3.927, 14.411], ["W", 2.127, 3.007, 14.458], ["W", 7.358, 2.126, 14.582], ["W", 4.835, 1.218, 14.831], ["W", 2.304, 0.309, 14.976], ["W", 3.7, 10.507, 15.44], ["W", 8.85, 9.645, 15.539], ["W", 6.243, 8.768, 15.645], ["W", 3.643, 7.856, 15.844], ["W", 8.733, 7.025, 16.095], ["W", 6.137, 6.122, 16.249], ["W", 3.561, 5.2, 16.452], ["W", 8.713, 4.28, 16.621], ["W", 6.131, 3.392, 16.772], ["W", 3.551, 2.505, 16.903], ["W", 0.984, 1.613, 17.065], ["W", 6.159, 0.736, 17.281], ["W", 7.467, 11.044, 17.444], ["W", 4.915, 10.128, 17.694], ["W", 10.067, 9.231, 17.886], ["W", 7.47, 8.347, 18.061], ["W", 4.88, 7.441, 18.24], ["W", 2.286, 6.542, 18.434], ["W", 7.454, 5.643, 18.61], ["W", 4.873, 4.738, 18.788], ["W", 2.28, 3.839, 18.957], ["W", 7.456, 2.944, 19.135], ["W", 4.865, 2.053, 19.314], ["W", 2.287, 1.166, 19.491], ["W", 7.469, 0.273, 19.682], ["W", 8.764, 10.584, 19.868], ["W", 6.185, 9.686, 20.06], ["W", 3.592, 8.784, 20.244], ["W", 8.762, 7.886, 20.432], ["W", 6.175, 6.989, 20.616], ["W", 3.588, 6.092, 20.798], ["W", 8.761, 5.194, 20.976], ["W", 6.172, 4.294, 21.155], ["W", 3.582, 3.399, 21.336], ["W", 0.996, 2.505, 21.519], ["W", 6.17, 1.616, 21.701], ["W", 3.581, 0.72, 21.888], ["W", 4.873, 11.03, 22.07], ["W", 10.047, 10.134, 22.251]], "upper_crystal": {"fills_the_heights_above_A": 22.345, "vectors_A": [[7.7624, 0.0, 0.0], [3.8812, 11.2041, 0.0], [-2.5875, -0.8963, 0.183]], "atoms_A": [["W", 4.877, 2.064, 19.326]]}}, "run_times": ["r²SCAN relaxation between two leads, in our DFT code (178 atoms): 20 s on one H100.", "r²SCAN transmission in our DFT code (266 atoms): 579 s on one H100.", "PBEsol transmission in our DFT code (266 atoms): 636 s on one H100.", "LAK transmission in our DFT code (266 atoms): 676 s on one H100.", "PBEsol+SOC transmission in our DFT code (266 atoms): 3,299 s on one H100."]}